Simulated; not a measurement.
{"formula": "LuRh4B4", "space_group": "I4_1/acd", "property": "relaxed structure and formation energy", "method": {"name": "r²SCAN", "program": "dft", "known_error": "On alloys and other crystals with few anions or none in our tests, it missed measured formation enthalpies by 0.05 eV per atom and volumes by 1.5% on average. Its competing phases and elements may have used any of our builds. Put on one zero, their energies agreed within 0.13 meV per atom in nine of ten, but about one magnetic run in fifty ended in another state."}, "notes": ["A learned potential took the relaxation's first steps, and DFT finished it. No distortion of lower symmetry was looked for, except any that an order of spins or orbitals brings, so the crystal may be unstable against one.", "The hull is built from a list of measured and predicted phases of these elements, in the same method. Most of those were relaxed by a learned potential and then loosely by DFT, which in a few left the potential's cell as it was.", "In our tests the cohesive energies of 22 transition metals missed by 0.4 eV per atom on average, and a compound carries its elements' errors in proportion.", "The states at the Fermi level are averaged over about 0.1 eV.", "The formation energy is relative to hcp Lu (ferromagnetic in r²SCAN, unlike the real metal; the moments lower that metal by about 25 meV per Lu atom), fcc Rh and α-rhombohedral B.", "A real form can lie above another if it is made at high pressure or temperature. DFT can also misrank two forms, as r²SCAN puts rutile above anatase, and hcp Co above bcc."], "structure": {"origin_choice": 2, "cell": {"a": 7.467, "c": 14.782}, "sites": [["Lu", "8b", 0, 0.25, 0.125], ["Rh", "32g", 0.1162, 0.096, 0.4384], ["B", "32g", 0.1382, 0.0801, 0.2932]], "relaxed_in": "r²SCAN", "before_relaxation": {"source": "a calculated one from the Materials Project", "space_group": "I4_1/acd", "origin_choice": 2, "cell": {"a": 7.517, "c": 14.896}, "sites": [["Lu", "8b", 0, 0.25, 0.125], ["Rh", "32g", 0.1165, 0.0958, 0.4383], ["B", "32g", 0.1371, 0.0799, 0.2927]]}}, "values": {"formation_energy_eV_per_atom": -0.612, "energy_above_hull_meV_per_atom": 26, "cohesive_energy_eV_per_atom": 6.26, "band_gap_eV": 0.0, "states_at_fermi_level_per_eV_per_atom": 0.52, "unenhanced_sommerfeld_coefficient_mJ_per_K2_per_mol_of_atoms": 1.23, "density_g_per_cm3": 10.15, "volume_Å3_per_atom": 11.45, "magnetic_order": "none", "dimensions_of_bonding": 3, "is_polar": false, "nearest_neighbours_Å": {"B–B": 1.75, "Rh–B": 2.16, "Lu–Rh": 2.88}, "neighbours": {"Lu": "12 Rh (4 at 2.88, 4 at 3.11 and 4 at 3.23 Å) and 12 B (4 at 2.93, 4 at 2.98 and 4 at 3.22 Å)", "Rh": "5 B (2 at 2.16, 2 at 2.23 and 1 at 2.24 Å), 6 Rh at 2.70 to 3.07 Å and 3 Lu (1 at 2.88, 1 at 3.11 and 1 at 3.23 Å)", "B": "1 B at 1.75 Å, 5 Rh (2 at 2.16, 2 at 2.23 and 1 at 2.24 Å) and 3 Lu (1 at 2.93, 1 at 2.98 and 1 at 3.22 Å)"}, "lowest_mixture_of_other_formulas": [{"formula": "RhB", "space_group": "P6_3/mmc", "share_of_atoms": 0.4, "formation_energy_eV_per_atom": -0.435, "structure_is_from": "the Materials Project"}, {"formula": "LuRh3B", "space_group": "Pm-3m", "share_of_atoms": 0.333, "formation_energy_eV_per_atom": -0.855, "structure_is_from": "the Materials Project"}, {"formula": "LuRhB4", "space_group": "Pbam", "share_of_atoms": 0.267, "formation_energy_eV_per_atom": -0.671, "structure_is_from": "the Materials Project"}], "energy_above_that_mixture_meV_per_atom": 26}, "measured": ["Measured on LuRh4B4 (CeCo4B4 type, P42/nmc): Sommerfeld coefficient 2.89 mJ/(K²·mol of atoms) (heat capacity).", "Measured: band gap 0 eV (body-centred tetragonal, a metal, no gap).", "Measured on LuB4Rh4 (Ccce): volume 11.36 Å³/atom (diffraction)."], "notes_on_the_results": {"notes": ["Another structure of this formula, one from the Materials Project in space group Ccce, lies 6 meV per atom below the crystal. That structure has a formation energy of −0.618 eV per atom and 11.4 Å³ per atom, and is listed with 54 atoms in its primitive cell. On its own mesh of k-points, that structure's gap is zero in r²SCAN. The Materials Project or the COD lists a sample in that space group.", "The relaxed crystal is itself among the listed phases, one from the Materials Project, and the Materials Project or the COD lists a sample in its space group.", "No lower state came from starting with parallel or opposed spins."]}, "run_times": {"relaxation_and_ground_state": ["The learned potential PET-MAD, first guess at the structure, which DFT may not use (36 atoms): 12 s on 4 vCPUs (AMD EPYC).", "r²SCAN single point, 2 runs (36 atoms): 16 s (3×3×3 k-mesh, spin-polarised) and 29 s (75 k-points, light settings) on 4 vCPUs.", "r²SCAN single point, 12 runs: from 8 s to 1.7 min (both of those: 36 atoms, 75 k-points, spin-polarised, light settings) on 16 vCPUs, summing to 6.7 min.", "r²SCAN relaxation (36 atoms, 5×5×5 k-mesh, 5 steps): 23 s on 16 vCPUs (Intel Xeon).", "r²SCAN single point with band energies (36 atoms, 147 k-points, bands at 70 k-points): 30 s on 16 vCPUs (Intel Xeon).", "Together these used 2.1 vCPU-hours."]}}